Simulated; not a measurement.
{"formula": "PrCr4Al8", "space_group": "I4/mmm", "property": "electric field gradients and quadrupole couplings", "method": {"name": "r²SCAN", "program": "our DFT code", "known_error": "In our tests on 74 crystals, none a known magnet or with a U, 83 quadrupole couplings lay typically 10% from the measured ones, but small ones can be far off, and in four salts with nearly degenerate d orbitals Fe's Mössbauer splittings were mostly 1.6 to 3 times too large."}, "notes": ["The gradients are for atoms at rest. Vzz is the tensor's principal value of largest size. A coupling is the size of eQVzz/h, for the isotope's tabulated quadrupole moment Q (Stone, IAEA, INDC(NDS)-0833, 2021). A site's number counts its element's sites in the structure's order.", "The gradients are those of the magnetic state, whose order, uneven filling of the orbitals or slight distortion can give a site a gradient or an asymmetry that the structure's symmetry forbids. Where it makes a site's atoms differ, the largest is given. An NQR line leaves out the hyperfine field of that order, which would split it.", "In our tests on five metals of lanthanides with 4f in the core, each relaxed in both codes, our DFT code's and VASP's gradients at atoms other than the lanthanide and Pt differed by up to a quarter, and small ones and their asymmetries by more.", "Any hyperfine field from the 4f moments of Pr is left out.", "The remaining notes are on the crystal's structure and ground state.", "Pr is calculated as trivalent, with its 4f electrons held in the core, so their moment and levels are left out. Its PAW file is pslibrary's, regenerated with an added f projector that was set by agreement with VASP.", "r²SCAN puts the magnetic metals Cr, Fe and Co too low in energy beside many of their compounds, so one that has been made can seem unstable, most of all where that element is among its competing phases.", "r²SCAN can give a metal moments that are too large, or that the real one lacks, and can choose the wrong order."], "caution": "Some of these results are doubtful; see the notes after them.", "structure": {"cell": {"a": 9.113, "c": 5.219}, "sites": [["Pr", "2a", 0, 0, 0], ["Cr", "8f", 0.25, 0.25, 0.25], ["Al", "8i", 0.3509, 0, 0], ["Al", "8j", 0.2717, 0.5, 0]], "relaxed_in": "r²SCAN", "starting_structure": "a calculated one from the Materials Project"}, "values": {"sites": {"Pr": {"Vzz_1e21_V_per_m2": null}, "Cr": {"Vzz_1e21_V_per_m2": -3.02, "asymmetry": 0.48, "isotope": "53Cr", "quadrupole_coupling_size_MHz": 11.0, "highest_NQR_line_MHz": 5.69}, "Al1": {"Vzz_1e21_V_per_m2": 1.94, "asymmetry": 0.38, "Vzz_axis": "along c", "isotope": "27Al", "quadrupole_coupling_size_MHz": 6.88, "highest_NQR_line_MHz": 2.01}, "Al2": {"Vzz_1e21_V_per_m2": 2.67, "asymmetry": 0.65, "Vzz_axis": "at right angles to c", "isotope": "27Al", "quadrupole_coupling_size_MHz": 9.45, "highest_NQR_line_MHz": 2.65}}}, "ground_state": {"method": "r²SCAN", "program": "our DFT code", "energy_above_hull_meV_per_atom": 7, "magnetic_order_without_4f_moments": "antiferromagnetic"}, "notes_on_the_results": {"notes": ["In 10²¹ V/m², Vzz comes out as +8.68 (asymmetry 0.00) at Pr. That isn't given as a value, since the 4f electrons are frozen as a round shell, which leaves out their own gradient.", "By Löwdin's projections, Al1's p orbital along the axis of Vzz holds 0.66 electrons, and the two across it 0.80 each on average; Al2's p orbital along the axis of Vzz holds 0.67 electrons, and the two across it 0.83 each on average. These counts move charge from anions to cations, so they compare only between sites with like neighbours, and to about 0.03 electron. In our tests an imbalance of under 0.2 electron followed the gradient poorly.", "At Cr, a coarser mesh of k-points may change the gradient by up to a quarter, or by 0.04 × 10²¹ V/m² where it is small."]}, "run_times": {"this_property": ["Our DFT code, r²SCAN single point with electric field gradients, 2 runs (26 atoms, spin-polarised): 20 s (128 k-points) and 25 s (250 k-points) on 16 vCPUs (AMD EPYC).", "Our DFT code, r²SCAN single point (26 atoms, 192 k-points, spin-polarised): 34 s on 16 vCPUs (AMD EPYC).", "Together these used 21 vCPU-minutes."]}}